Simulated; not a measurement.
{"reaction": "TaCl4(OH) → TaCl4 + OH", "what": "Loss of OH from tetrachloro(hydroxo)tantalum as a radical, in the gas", "ligands": {"OH": "hydroxo"}, "about": "Each species is calculated as one uncharged molecule in vacuum, in its lowest form found, whatever its form in a real solid, liquid or vapour. Molecules are chosen to fill series, and some have never been made.", "series": ["Loss of OH from MCl4(OH) as a radical, in the gas", "Loss of X from TaCl4X as a radical, in the gas", "Loss of OH from Ta(OH)Z4 as a radical, in the gas", "Loss of OH from Ta(OH)ₙCl₅₋ₙ as a radical, in the gas"], "method": {"program": "The DFT code, in Gaussian basis sets, with all electrons and scalar relativity (X2C).", "structures": "Shapes, conformers and spins were searched with the learned potential OrbMol-v2. The lowest few of each spin were then relaxed in PBE0-D3(BJ), which also gave the harmonic vibrations. That used x2c-TZVPPall on C and H, and the energies' basis on other atoms.", "energies": "Single points on those structures, each with a search for lower electronic states, in x2c-TZVPPall (quadruple zeta from K on) with added diffuse functions, and with no counterpoise correction. Open shells are unrestricted, and so is a singlet where that lowers it. Each species has the spin that is lowest in ωB97M-V, which is the main method. ωB97M(2) is a double hybrid. Its second-order term can fail badly for a partly filled d shell, above all in the first row.", "CCSD(T)": "On restricted Hartree–Fock orbitals, in x2c-TZVPPall, plus MP2's change on going to x2c-QZVPPall with added diffuse functions. Hf to Hg instead have cc-pwCVTZ-PP and cc-pwCVQZ-PP, with core potentials. The valence is correlated, with any shells just under it, and the rest is frozen. It isn't extrapolated to a complete basis.", "thermal_terms": "An ideal gas at 1 bar, of rigid rotors with PBE0-D3(BJ)'s unscaled harmonic vibrations. The entropy of modes under about 100 cm⁻¹ is damped by Grimme's formula. Only one conformer counts, so entropies and free energies of floppy molecules are rough. All the methods share these terms, and the spin–orbit shift.", "charges_and_bond_orders": "Intrinsic charges and spin populations come from the DFT code's own form of intrinsic atomic orbitals, and bond orders are Wiberg–Mayer indices in similar orbitals.", "spin_orbit_coupling": "Its shift is that of self-consistent two-component PBE0, in a triple-zeta basis with spin–orbit core potentials on heavy atoms. A light degenerate radical has its first-order lowering instead, and a free F, Cl or Br atom has its hydride's shift plus that lowering (an atom's from the DFT code's built-in PBE atom)."}, "check_against_measurements": "This reaction counts as unchecked, as the check had too few cases like it. On 30 measured transition metals' bond enthalpies (nearly all to F, Cl or methyl, and none of them to Zr or Hf), ωB97M-V is off by a mean of 18 kJ/mol (4.8%), and passes the marks that were set beforehand.", "check_of_the_search": "Of 139 random reactions that were searched again, with 2.5 times the effort and other random starts, 0 of 263 species and 2 of 32 saddles came out over 4 kJ/mol lower. The largest fall in a barrier was 41 kJ/mol (13%). The reaction enthalpies moved by a mean of 0.1 kJ/mol (0.04%). That leaves out 1 whose repeat hadn't ended.", "products_less_reactants": {"enthalpy_at_298_K_kJ_per_mol": {"ωB97M-V": 411.7, "PBE0-D3(BJ)": 410.6, "r²SCAN-D4": 423.4, "ωB97M(2)": 424.2, "CCSD(T)": 423.2}, "agreement": "The 5 values agree on its sign. They span 14 kJ/mol, or 3% of ωB97M-V's.", "its_parts_kJ_per_mol": {"ωB97M-V electronic energy": 424.0, "spin–orbit shift": -3.7, "PBE0-D3(BJ) zero-point energy": -13.7, "heating to 298 K": 5.1}, "PBE0-D3(BJ)_entropy_at_298_K_J_per_mol_K": 155, "ωB97M-V_Gibbs_energy_at_1_bar_kJ_per_mol": {"298 K": 365, "500 K": 335, "700 K": 305}, "D3(BJ)_dispersion's_part_of_PBE0's_value_kJ_per_mol": 6.8}, "the_broken_bond_in_PBE0-D3(BJ)": {"ligand": "OH", "distances_Å": {"Ta–O": 1.865}, "bond_order": 1.09, "relaxed_force_constant_N_per_m": 393, "ligand's_intrinsic_charge_e": -0.26, "ligand's_Bader_charge_e": -0.52, "electronic_energy_to_part_the_unrelaxed_fragments_kJ_per_mol": 503, "their_relaxation_afterwards_kJ_per_mol": {"the rest": -80, "the ligand": 0}}, "ceilings_on_the_rate": {"method": "A rough ceiling, as no path was searched: the equilibrium constant, times the rate at which the two products would rejoin if every collision of hard spheres 5 Å across did so, and at most kT/h. A barrier to rejoining, a change of spin or the need to line up makes the real rate lower, perhaps by powers of ten. It's the forward rate alone, in the high-pressure limit, so a small molecule at a reactor's pressure can be far slower, and a surface far faster. The rates aren't checked against measurements, and an error of 10 kJ/mol changes one 8-fold at 300 °C. The methods share their entropies, whose error can be tenfold too, and isn't in the spread.", "200 °C": {"log10_of_the_rate_per_s": {"ωB97M-V": -27.4, "PBE0-D3(BJ)": -27.3, "r²SCAN-D4": -28.7, "ωB97M(2)": -28.8, "CCSD(T)": -28.7}, "spread_across_methods_in_powers_of_ten": 1.5, "in_ωB97M-V": {"set_by": "the products' parting", "ΔH_kJ_per_mol": 411, "log10_of_the_prefactor_of_exp(−ΔH/RT)_per_s": 18.0}}, "300 °C": {"log10_of_the_rate_per_s": {"ωB97M-V": -19.6, "PBE0-D3(BJ)": -19.5, "r²SCAN-D4": -20.6, "ωB97M(2)": -20.7, "CCSD(T)": -20.6}, "spread_across_methods_in_powers_of_ten": 1.2, "in_ωB97M-V": {"set_by": "the products' parting", "ΔH_kJ_per_mol": 410, "log10_of_the_prefactor_of_exp(−ΔH/RT)_per_s": 17.9}}, "400 °C": {"log10_of_the_rate_per_s": {"ωB97M-V": -14.0, "PBE0-D3(BJ)": -14.0, "r²SCAN-D4": -15.0, "ωB97M(2)": -15.0, "CCSD(T)": -14.9}, "spread_across_methods_in_powers_of_ten": 1.1, "in_ωB97M-V": {"set_by": "the products' parting", "ΔH_kJ_per_mol": 410, "log10_of_the_prefactor_of_exp(−ΔH/RT)_per_s": 17.7}}}, "species": [{"species": "TaCl4(OH)", "name": "tetrachloro(hydroxo)tantalum", "formula": "HCl4OTa", "spin": "singlet", "starts_relaxed": {"by the learned potential": 24, "by DFT, until clearly higher": 4}, "in_PBE0-D3(BJ)": {"bonds_to_the_centre": [{"ligand": "Cl", "count": 2, "distances_Å": {"Ta–Cl": 2.276}, "bond_order": 1.03, "relaxed_force_constant_N_per_m": 245, "ligand's_intrinsic_charge_e": -0.27}, {"ligand": "Cl", "count": 1, "distances_Å": {"Ta–Cl": 2.34}, "bond_order": 0.88, "relaxed_force_constant_N_per_m": 201, "ligand's_intrinsic_charge_e": -0.36}, {"ligand": "Cl", "count": 1, "distances_Å": {"Ta–Cl": 2.308}, "bond_order": 0.96, "relaxed_force_constant_N_per_m": 233, "ligand's_intrinsic_charge_e": -0.3}, {"ligand": "OH", "count": 1, "distances_Å": {"Ta–O": 1.865}, "bond_order": 1.09, "relaxed_force_constant_N_per_m": 393, "ligand's_intrinsic_charge_e": -0.26}], "angles_degrees": {"Cl–Ta–Cl": [90, 91, 92, 120, 177], "Cl–Ta–O": [88, 89, 120]}, "centre's_charge_e": {"intrinsic": 1.46, "Bader": 2.72}, "dipole_moment_D": 1.5, "highest_filled_level_eV": -9.02, "orbital_gap_eV": 5.56, "zero_point_energy_kJ_per_mol": 48.9, "entropy_at_298_K_J_per_mol_K": 411, "strongest_harmonic_infrared_bands_[cm⁻¹,km/mol]": [[366, 156], [388, 112], [406, 125], [602, 268], [3887, 204]], "atoms_Å": "Ta 0.000 0.000 0.000; Cl -1.658 -1.044 -1.158; Cl 1.593 -0.942 -1.432; Cl 0.690 2.083 -0.601; Cl -1.516 0.866 1.509; O 0.845 -0.883 1.408; H 1.618 -1.442 1.295"}}, {"species": "TaCl4", "name": "tantalum tetrachloride", "formula": "Cl4Ta", "spin": "doublet", "⟨S²⟩_in_ωB97M-V": 0.752, "starts_relaxed": {"by the learned potential": 16, "by DFT, until clearly higher": 5}, "in_PBE0-D3(BJ)": {"bonds_to_the_centre": [{"ligand": "Cl", "count": 4, "distances_Å": {"Ta–Cl": 2.266}, "bond_order": 1.06, "relaxed_force_constant_N_per_m": 278, "ligand's_intrinsic_charge_e": -0.29}], "angles_degrees": {"Cl–Ta–Cl": [103, 124]}, "centre's_charge_e": {"intrinsic": 1.15, "Bader": 2.23}, "centre's_intrinsic_spin_population": 0.91, "dipole_moment_D": 0.0, "highest_filled_level_eV": -5.84, "orbital_gap_eV": 2.72, "zero_point_energy_kJ_per_mol": 12.6, "entropy_at_298_K_J_per_mol_K": 382, "strongest_harmonic_infrared_bands_[cm⁻¹,km/mol]": [[107, 7], [392, 58], [406, 204]], "atoms_Å": "Ta 0.000 0.000 0.000; Cl 0.661 -1.938 -0.971; Cl 1.082 1.975 -0.246; Cl 0.254 -0.437 2.209; Cl -1.998 0.399 -0.992"}}, {"species": "OH", "name": "hydroxyl radical", "formula": "HO", "smiles": "[OH]", "spin": "doublet", "⟨S²⟩_in_ωB97M-V": 0.753}], "run_times": ["search over shapes, conformers and spins, with the learned potential OrbMol-v2, 3 runs (2 to 7 atoms): 14 to 55 s each on 4 vCPUs (AMD EPYC, Intel Xeon).", "PBE0-D3(BJ) relaxations and vibrations, in the DFT code, 3 runs (2 to 7 atoms): 5 to 1,761 s each on 4 vCPUs (AMD EPYC).", "single points in four functionals, with PBE0's charges and bond orders, in the DFT code, 3 runs (2 to 7 atoms): 8 to 140 s each on 4 vCPUs (AMD EPYC).", "PBE0 single points without and with spin–orbit coupling, in the DFT code, 3 runs (2 to 7 atoms): 4 to 47 s each on 4 vCPUs (AMD EPYC).", "CCSD(T) in a triple-zeta basis, and MP2 in a quadruple-zeta one, in the DFT code, 2 runs (5 to 7 atoms): 53 to 214 s each on 16 vCPUs (AMD EPYC).", "CCSD(T) in a triple-zeta basis, and MP2 in a quadruple-zeta one, in the DFT code (2 atoms): 3 s on 4 vCPUs (AMD EPYC).", "PBE0-D3(BJ) single points of the two unrelaxed fragments, in the DFT code (5 atoms): 24 s on 4 vCPUs (AMD EPYC)."]}